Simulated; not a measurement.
{"formula": "LaNi2SnAs", "space_group": "P4/nmm", "property": "Mössbauer parameters", "of": {"nucleus": "119Sn"}, "method": {"name": "r²SCAN", "program": "dft", "known_error": "In our tests its isomer shifts missed 27 measured ones by 0.12 mm/s on average, and its splittings were typically a quarter off, and too large for tin(II)."}, "notes": ["The parameters are for atoms at rest. Velocities are for the γ ray of 23.87 keV. The splitting has the sign of eQVzz, for the excited level's tabulated quadrupole moment Q of −132 mb (Stone, IAEA, INDC(NDS)-0833, 2021).", "The isomer shift is against CaSnO₃ or SnO₂, from the density at the nucleus by a straight line that is fitted to the measured shifts of 27 sites. How well it ranks similar crystals hasn't been tested.", "Spin–orbit coupling is left out, which can move the gradients at and beside Sn. In our tests it moved some heavy elements' by next to nothing, and Bi's in Bi₂Se₃ by over half."], "values": {"sites": {"Sn": {"isomer_shift_mm_per_s": 1.71, "quadrupole_splitting_mm_per_s": -0.29, "Vzz_1e21_V_per_m2": 3.49, "asymmetry": 0, "Vzz_axis": "along c (towards a neighbouring Ni)"}}}, "structure": {"origin_choice": 2, "cell": {"a": 4.41, "c": 9.713}, "sites": [["La", "2c", 0.25, 0.25, 0.2618], ["Ni", "2a", 0.75, 0.25, 0], ["Ni", "2c", 0.25, 0.25, 0.5976], ["Sn", "2c", 0.25, 0.25, 0.8681], ["As", "2b", 0.75, 0.25, 0.5]], "relaxed_in": "r²SCAN", "starting_structure": "a calculated one from the Open Quantum Materials Database"}, "ground_state": {"method": "r²SCAN", "program": "dft", "energy_above_hull_meV_per_atom": 125, "magnetic_order": "none"}, "notes_on_the_results": {"notes": ["By Löwdin's projections, Sn's valence shell holds 1.42 s and 3.13 p electrons, of which the p orbital along the axis of Vzz holds 1.02 electrons, and the two across it 1.05 each on average. These counts move charge from anions to cations, so they compare only between sites with like neighbours, and to about 0.03 electron. In our tests an imbalance of under 0.2 electron followed the gradient poorly. In a few test crystals an s electron was worth about +3.6 mm/s of shift, and a p electron −0.4."]}, "run_times": {"this_property": ["r²SCAN single point with electric field gradients (10 atoms, 2,028 k-points): 20 s on 16 vCPUs (AMD EPYC).", "r²SCAN single point with electric field gradients (10 atoms, 968 k-points): 64 s on 4 vCPUs (Intel Xeon).", "r²SCAN single point (10 atoms, 486 k-points): 62 s on 4 vCPUs (Intel Xeon).", "Together these used 14 vCPU-minutes."]}}